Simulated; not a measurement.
{"formula": "NbC", "space_group": "Fm-3m", "property": "the optical frequencies, with the atoms that move in each", "method": {"name": "lattice dynamics at Γ, starting from the crystal as relaxed in PBE0", "program": "our DFT code", "run_in": "PBE0", "as_run": ["Our DFT code calculated the vibrations at Γ from displacements in PBE0, for the relaxed crystal. No second code here has checked a metal's vibrations in a hybrid."], "in_general": "The harmonic frequencies at the zone centre of the primitive cell are calculated in the ground state's own method and magnetic order, for a metal or an insulator. They leave out the longitudinal shift, anharmonicity and the rest of the zone, so they can't show that a crystal is stable. Against 15 or more crystals' measurements, r²SCAN's and HSE06's highest frequency was typically 2 or 3% off, more if soft. Our DFT code gives the force constants, or VASP the forces on displaced atoms, from which our own scripts take them. The scripts impose the crystal's symmetry and the acoustic sum rule, and find the modes."}, "values": {"lowest_optical_vibration_at_Γ_in_cm⁻¹": 549, "highest_vibration_at_Γ_without_the_longitudinal_shift_in_cm⁻¹": 549}, "structure": {"cell": {"a": 4.452}, "sites": [["Nb", "4a", 0, 0, 0], ["C", "4b", 0.5, 0.5, 0.5]], "relaxed_in": "PBE0", "starting_structure": "a measured one from the Crystallography Open Database"}, "notes_on_the_results": {"notes": ["Our DFT code calculated the vibrations at Γ from displacements in PBE0, for the relaxed crystal. No second code here has checked a metal's vibrations in a hybrid.", "Optical vibrations at Γ in cm⁻¹: 549 (×3). Its kinetic energy is 89% C and 11% Nb.", "Each element's frequency in cm⁻¹, if one of its atoms moved in every primitive cell, all in step, with the other atoms held, as a root mean square over sites and directions: Nb 186 and C 517. That leaves out the forces between an atom and its own copies, the nearest 3.1 Å away, so an atom that moved alone could be far faster. The root mean square of all the frequencies at Γ, with the three acoustic ones as zero, is 389 cm⁻¹."]}, "run_times": {"this_calculation": ["Our DFT code, PBE0 finite-difference Γ-point phonons with their ground state (2 atoms, 21×21×21 k-mesh): 2.3 min on 32 vCPUs (Intel Xeon).", "Our DFT code, r²SCAN single point with band energies (2 atoms, 2,000 k-points, bands at 298 k-points): 4 s on 4 vCPUs (Intel Xeon).", "Together these used 75 vCPU-minutes."]}}